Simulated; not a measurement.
{"formula": "K3Ag2NpCl9", "space_group": "P-3m1", "property": "magnetic ground state among collinear orders", "method": {"name": "r²SCAN+U (U = 1 eV on Np)", "program": "dft", "known_error": "Our tests don't give its error for the magnetic order of a compound of Np or Pu, and it can choose the wrong order, or give one to a crystal that really has none."}, "notes": ["The moments are spins alone, and a site's is that within a sphere whose radius is about 0.4 of its atom's shortest bond.", "The values with spin–orbit coupling rest on a further run, with no atom moved and the spins started along c. All the others leave it out. A small change in an actinide's spin doesn't show that the coupling matters little.", "The moments on neptunium are the spins alone, without the orbital moment, which opposes the spin and is usually as large or larger. The real moments on neptunium, and their order, may be quite different, or they may vanish.", "The nearest spins form triangles, whose three spins can't all be opposed. So a non-collinear order, which this search leaves out, may be lower."], "caution": "Some of these results are doubtful; see the notes after them.", "values": {"magnetic_order": "antiferromagnetic", "kind_of_order_is_decided_in_this_method": true, "net_moment_μB_per_formula_unit": 0.0, "site_moments_μB": {"Np": [2.94, -2.94]}, "with_spin_orbit": {"sizes_of_spin_moments_μB": {"Np": 2.79}}, "without_it_on_the_same_k_points": {"sizes_of_spin_moments_μB": {"Np": 2.94}}, "list_of_orders": [{"order": "the ground state's order (spins opposed in 2/3 of the Np–Np pairs at 7.46 Å and all at 9.44 Å)", "energy_meV_per_magnetic_atom": -1.9}, {"order": "spins opposed in 2/3 of the Np–Np pairs at 7.46 Å and none at 9.44 Å", "energy_meV_per_magnetic_atom": -1.7}, {"order": "spins opposed in none of the Np–Np pairs at 7.46 Å and all at 9.44 Å", "energy_meV_per_magnetic_atom": -0.5}, {"order": "parallel spins", "energy_meV_per_magnetic_atom": 0}]}, "structure": {"cell": {"a": 7.458, "c": 9.444}, "sites": [["K", "1a", 0, 0, 0], ["K", "2d", "1/3", "2/3", 0.2417], ["Ag", "2d", "1/3", "2/3", 0.8413], ["Np", "1b", 0, 0, 0.5], ["Cl", "3e", 0.5, 0, 0], ["Cl", "6i", 0.163, 0.837, 0.6644]], "relaxed_in": "r²SCAN+U (U = 1 eV on Np)", "starting_structure": "a calculated one from the Alexandria database"}, "ground_state": {"method": "r²SCAN+U", "program": "dft", "energy_above_hull_meV_per_atom": 54}, "notes_on_the_results": {"notes": ["By their coarse meshes of k-points, the list's energies can be several meV off.", "Spins are opposed in 2/3 of the Np–Np pairs at 7.46 Å and in all at 9.44 Å. The spins form alternating (011) layers, 5.3 Å apart. With its spins parallel, the net moment is 3.00 μB per formula unit, which counts the spin outside the spheres too. The spins lie 7.5 Å or more apart and hardly couple, so they would be paramagnetic at all but the lowest temperatures.", "This is the lowest state found from five collinear starts. The list's distances and energies, per Np, are from rougher runs with fewer k-points, on the structure relaxed from parallel spins. With the full k-points, and relaxed only where that promised a gain, this state lies 1.9 meV per Np below parallel spins. Relaxing this order promised next to no gain, so its structure is the one to which the parallel start relaxed. The list leaves out the state without moments, which lies at +2729.", "The electrons with a U may settle in several states, and this is the lowest that a search found in this cell."]}}